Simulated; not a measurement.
{"defect": "In in place of Hf", "place": "5.7 Å into the amorphous HfO₂ from interface 2, amorphous InGa₃Zn₂O₈ over amorphous HfO₂", "stack": "amorphous HfO₂ on amorphous InGa₃Zn₂O₈", "series": ["In on the Hf site of amorphous HfO₂ in a stack of amorphous HfO₂ on amorphous InGa₃Zn₂O₈, by its depth at interface 2, amorphous InGa₃Zn₂O₈ over amorphous HfO₂"], "model": "The clean cell has 260 atoms and is 11.0 × 11.0 Å in the plane. It repeats 14 Å of amorphous InGa₃Zn₂O₈ and 12 Å of amorphous HfO₂, with no vacuum. The periodic stack has 14 Å of amorphous InGa₃Zn₂O₈ and 12 Å of amorphous HfO₂, with two abrupt interfaces and no hydrogen. Both glasses were melted and quenched together, with walls to keep their cations from mixing, on the learned potential NEP89, and then annealed on the learned potential PET-MAD, while a restraint kept the layers from polarising along the normal. This one was chosen from 8 that r²SCAN relaxed, by their energies, gaps, built-in fields and odd coordinations. It was quenched as InGaZnO₄, and Ga then replaced half of the In, evenly in depth and on the sites with fewer neighbours. r²SCAN aged it by keeping whichever of 601 local disturbances lowered it, and relaxed its atoms and its period at a fixed area. The glass rearranged on that replacement, with atoms moving by up to 2.3 Å, so a site may have other neighbours than in the InGaZnO₄ stack. It is one model of many possible local structures.", "method": "Plane-wave PAW DFT in our DFT code, with waves that fade out about a cutoff of 510 eV and end at 561, the one k-point (¼, ¼, ¼) and 0.01 eV of Gaussian smearing. The meta-GGA r²SCAN and the screened hybrid HSE06 each relaxed all the atoms, at a fixed lattice. The learned potential PET-MAD, which knows no charge, relaxed 42 starts near this site and proposed 13 forms. Rough neutral single points, and then the relaxed states' orbitals, suggested which charges could be stable with the Fermi level between about -0.1 and 4.5 eV on HSE06's scale below. No charge past ±4 was tried, nor past ±2 in a cell that differs from the clean one only by an O atom or an added H. r²SCAN relaxed the likeliest forms, and some that were built by rule, with the charge +1, 0 or −1. In each charge that it held, it also relaxed any new form among the lowest two that another learned potential found from those forms and 32 or more distortions. That search had two rounds, whose starts and forms are counted together, repeats included. The second had more and other distortions, and handed up to twice as many forms to r²SCAN. HSE06 relaxed the lowest of them and further starts, with the charge +1, 0 or −1. Each charge's lowest state was then solved again, in every functional, with a free spin and a search for lower electronic states. A charge counts only if it stays at the defect. Its periodic images are removed by this study's own solution of Komsa and Pasquarello's model, with a Gaussian charge and a fitted dipole between layers of calculated permittivity, lined up at the far atoms. As a check, HSE06 relaxed each state again in a cell of twice the area, without that search. A layer's band edges are calculated apart, in the same functional on a k-mesh, and lined up by the potential at its inner atoms. They are the bulk material's, and lack a thin layer's confinement, though a monolayer's are those of the lone sheet. A crystal's have r²SCAN's shift from spin–orbit coupling, which nothing else has, and a glass's lie in the tails of its bands. No energy has vibrations or temperature.", "known_errors": "Against 10 measured levels of dangling bonds at Si and SiC under SiO₂, HSE06 was 0.58 eV off on average (28% of the gap). That failed our check, as it did no better between like cases than predicting no change. On Si its +1/0 levels were on average 0.31 eV too low (28%), and its 0/−1 levels 0.13 eV too high (12%). On SiC those of a C adatom over a second-layer C, which may not be the measured centre, were 2.01 eV too high (62%). Against 46 measured levels of main-group defects in bulk crystals, placed in the middle of such stacks' channels, HSE06 gave a value for 43, and was 0.13 eV off on average (7% of the gap). That missed our marks, but beat predicting no change between like cases. Against 24 measured levels of transition metals placed likewise, HSE06 was 0.18 eV off on average (13% of the gap). That passed our check. Against 9 measured levels in insulators, which are less surely assigned, HSE06 gave a value for 7, and was 0.54 eV off on average (8% of the insulator's calculated gap), mostly too low. That missed our marks, but beat predicting no change between like cases. Against 36 measured valence offsets at insulators, HSE06 was 0.73 eV off on average (36% of their size), mostly too low. That missed our marks, but beat predicting no change between like cases. HSE06's isotropic hyperfine couplings were a median of 22% from 9 measured ones. That missed our marks, but beat predicting no change between like cases. A 4×4 k-mesh moved r²SCAN's formation energies of seven defects by up to 0.03 eV (about 1%) in a stack on Si that is 12 Å wide, and a Si vacancy's by 0.18 eV (about 5%) in one of 11 Å. The search for forms had one round unless the method says two, and it can miss a lower one, above all in a glass. After one round, a harder search put some charge over 0.1 eV lower in r²SCAN in 18 of 70 random defects, by 0.55 eV on average (19% of those formation energies) and up to 1.3. After two, a third round did so in 8 of 50 others, by 0.47 eV on average (23% of those formation energies) and up to 1.0. A state with fewer than two unpaired electrons had our DFT code's light search for lower electronic states, and its standard one lowered none of 180 such states. In 139 defects, VASP's r²SCAN levels on the same structures differed by 0.02 eV on average (0.8% of the first layer's HSE06 gap).", "notes": ["In HSE06's charge −1 the stack has rebonded well beyond the defect, and an atom over 5 Å away has moved by over 1 Å. Its energy and levels include that rearrangement.", "In HSE06's charge +1 the stack's own anions have bonded to each other (O88–O202), which takes two holes. A level that makes such a bond may be the stack's own, and the search reaches it beside only some defects.", "A cell of twice the area moves HSE06's energy of charge +1 by +0.18 eV, so the values aren't converged to better than that.", "The defect may have further levels in its own layer's wider gap, since a charge whose orbital lies in the bands of amorphous InGa₃Zn₂O₈ can't be kept on it here.", "A level within about 1 eV of an edge of amorphous HfO₂ may be that of a carrier which the glass traps by itself, beside the defect.", "In HSE06 the valence band of amorphous HfO₂ reaches into the gap of amorphous InGa₃Zn₂O₈, to 0.10 eV, so a level or a Fermi level under that lies in that band."], "conventions": "Edges, levels and orbitals count from each functional's own valence edge of amorphous InGa₃Zn₂O₈, where that layer comes nearest to the defect. A formation energy has the Fermi level there, and exchanges atoms with tetragonal In and hcp Hf. A solid element has its r²SCAN structure, a dense k-mesh, and no spin unless it's Cr, Mn, Fe, Co or Ni. A hybrid's energy for a metal is a doubtful zero, as the program often warned there of an unstable state, and its search lowered Co and Ni by 0.1 to 0.3 eV an atom. Atoms keep their numbers in the clean stack. The near atoms' places count from the defect's centre, with z across the layers. Each is at its periodic image nearest that, so a bond may cross the cell's edge. An IAO charge is an atom's charge in our DFT code's intrinsic atomic orbitals. A distortion includes any shift of whole layers against each other, which so small a cell can exaggerate.", "the_site_in_the_clean_stack_in_HSE06": {"atoms": [{"atom": "Hf153", "bonds_angstrom": ["O 2.036", "O 2.075", "O 2.135", "O 2.142", "O 2.169", "O 2.219", "O 2.230"], "iao_charge": 1.58}]}, "band_edges_eV": {"HSE06": {"amorphous InGa₃Zn₂O₈": {"valence": 0.0, "conduction": 2.86}, "amorphous HfO₂": {"valence": 0.1, "conduction": 5.66}}, "HISS": {"amorphous InGa₃Zn₂O₈": {"valence": 0.0, "conduction": 3.81}, "amorphous HfO₂": {"valence": 0.16, "conduction": 6.51}}, "TASK": {"amorphous InGa₃Zn₂O₈": {"valence": 0.0, "conduction": 2.71}, "amorphous HfO₂": {"valence": -0.04, "conduction": 5.28}}, "r²SCAN": {"amorphous InGa₃Zn₂O₈": {"valence": 0.0, "conduction": 1.71}, "amorphous HfO₂": {"valence": -0.03, "conduction": 4.42}}}, "lowest held charges as the Fermi level rises through the gap of amorphous InGa₃Zn₂O₈": {"HSE06": ["+1", "−1"], "HISS": ["+1", "−1"], "TASK": ["−1"], "r²SCAN": ["+1", "−1"]}, "charge_transition_levels": [{"charges": "+1/0", "eV": {"HSE06": 1.61, "HISS": 2.09, "TASK": 0.44, "r²SCAN": 0.5}, "against amorphous InGa₃Zn₂O₈": {"in the gap": ["HSE06", "HISS", "TASK", "r²SCAN"]}, "in_HSE06": {"both_charges_can_be_the_lowest": false, "mass_weighted_distortion_angstrom_root_u": 11.3, "note": "The two charges differ in their bonds, so the distortion and any relaxation energy include that rebonding, which may have a barrier.", "from the edges of amorphous InGa₃Zn₂O₈, eV": {"over_valence": 1.61, "under_conduction": 1.25}, "from the edges of amorphous HfO₂, eV": {"over_valence": 1.51, "under_conduction": 4.05}, "eV in a cell of twice the area": 1.39}}, {"charges": "+1/−1", "eV": {"HSE06": 1.01, "HISS": 1.45, "TASK": -0.11, "r²SCAN": 0.09}, "against amorphous InGa₃Zn₂O₈": {"in the gap": ["HSE06", "HISS", "r²SCAN"], "under the valence edge": ["TASK"]}, "in_HSE06": {"both_charges_can_be_the_lowest": true, "mass_weighted_distortion_angstrom_root_u": 18.8, "note": "The two charges differ in their bonds, so the distortion and any relaxation energy include that rebonding, which may have a barrier.", "from the edges of amorphous InGa₃Zn₂O₈, eV": {"over_valence": 1.01, "under_conduction": 1.85}, "from the edges of amorphous HfO₂, eV": {"over_valence": 0.9, "under_conduction": 4.65}, "eV in a cell of twice the area": 0.86}}, {"charges": "0/−1", "eV": {"HSE06": 0.4, "HISS": 0.82, "TASK": -0.66, "r²SCAN": -0.33}, "against amorphous InGa₃Zn₂O₈": {"in the gap": ["HSE06", "HISS"], "under the valence edge": ["TASK", "r²SCAN"]}, "in_HSE06": {"both_charges_can_be_the_lowest": false, "mass_weighted_distortion_angstrom_root_u": 13.3, "note": "The two charges differ in their bonds, so the distortion and any relaxation energy include that rebonding, which may have a barrier.", "from the edges of amorphous InGa₃Zn₂O₈, eV": {"over_valence": 0.4, "under_conduction": 2.46}, "from the edges of amorphous HfO₂, eV": {"over_valence": 0.3, "under_conduction": 5.26}, "at the fixed atoms of charge 0": {"vertical_level_eV": 2.65, "relaxation_energy_eV": 2.25}, "eV in a cell of twice the area": 0.33}}], "U = E(q+1) + E(q−1) − 2E(q), in eV, by q": {"0": {"HSE06": -1.21, "HISS": -1.27, "TASK": -1.1, "r²SCAN": -0.83}}, "charge_states": [{"charge": "+1", "formation_energy_eV": {"HSE06": 6.61, "HISS": 6.45, "r²SCAN": 7.41}, "in_HSE06": {"net_spin_moment_mu_B": 0, "atoms": [{"atom": "In261", "bonds_angstrom": {"O135": 2.045, "O127": 2.108, "O184": 2.186, "O248": 2.2, "O71": 2.213, "O202": 2.344}, "iao_charge": 1.18}, {"atom": "Hf141", "bonds_angstrom": {"O135": 2.037, "O126": 2.073, "O208": 2.075, "O189": 2.087, "O94": 2.154, "O67": 2.165}, "iao_charge": 1.56, "iao_charge_in_the_clean_stack": 1.54}, {"atom": "O184", "bonds_angstrom": {"Hf145": 2.026, "In261": 2.186, "Hf166": 2.242}, "bond_angles_degrees": [99.8, 113.6, 146.4], "iao_charge": -0.81, "iao_charge_in_the_clean_stack": -0.79}, {"atom": "Hf166", "bonds_angstrom": {"O92": 2.039, "O219": 2.045, "O126": 2.068, "O247": 2.13, "O184": 2.242, "O202": 2.284, "O194": 2.645}, "iao_charge": 1.58, "iao_charge_in_the_clean_stack": 1.56}, {"atom": "O221", "bonds_angstrom": {"Hf164": 1.957, "Hf176": 2.179, "Hf167": 2.191}, "bond_angles_degrees": [102.5, 108.3, 142.7], "iao_charge": -0.75, "iao_charge_in_the_clean_stack": -0.77}, {"atom": "Hf177", "bonds_angstrom": {"O87": 1.998, "O241": 2.029, "O255": 2.069, "O252": 2.092, "O194": 2.145, "O120": 2.333}, "iao_charge": 1.55, "iao_charge_in_the_clean_stack": 1.51}, {"atom": "O232", "bonds_angstrom": {"Hf172": 2.011, "Hf163": 2.235, "Hf160": 2.241}, "bond_angles_degrees": [96.7, 107.6, 152.3], "iao_charge": -0.79, "iao_charge_in_the_clean_stack": -0.82}], "new_bonds_angstrom": {"O71–In261": 2.21, "O88–O202": 1.45, "O120–Hf177": 2.33, "O127–In261": 2.11, "O135–In261": 2.05, "Hf166–O184": 2.24, "O184–In261": 2.19, "O202–In261": 2.34, "O248–In261": 2.2}, "broken_bonds_angstrom": {"Hf141–O184": 2.97, "Hf166–O221": 3.17, "Hf177–O232": 2.97}, "largest_move_of_a_host_atom_angstrom": {"within 5 Å": 1.06, "beyond": 0.34}, "included_correction_for_periodic_images_eV": 0.0, "near_atoms_angstrom": {"In261": [-0.04, -0.28, 0.08], "O135": [-1.26, 0.92, 1.2], "O248": [-1.23, 0.28, -1.69], "O127": [1.31, -0.94, -1.4], "O71": [1.93, 0.24, 0.96], "O184": [-0.29, -1.78, 1.64], "O120": [0.62, 2.28, -0.82], "O202": [-0.86, -2.33, -0.71], "Hf168": [-0.34, 1.93, -2.6], "Hf154": [2.44, 2.22, 0.24], "Hf165": [3.26, -0.93, -0.34], "O200": [0.82, 2.89, 1.64], "O88": [-1.18, -2.43, -2.12], "O140": [3.1, 0.96, -1.32], "O223": [2.27, -2.72, 0.15], "Hf141": [-2.43, 0.03, 2.61], "Hf163": [0.95, -3.16, -1.38], "O126": [-2.87, -1.74, 1.63], "Hf164": [-2.75, -0.86, -2.45], "Hf166": [-1.75, -3.4, 1.1], "O221": [-3.55, -1.72, -0.89], "O67": [-0.86, -0.33, 4.06], "Hf145": [0.16, -2.34, 3.54], "O87": [-1.23, 4.23, -0.03], "O189": [-2.37, 2.03, 3.19], "O208": [-4.25, 0.52, 1.74], "O194": [0.42, -4.6, 0.19], "Hf177": [0.49, 4.6, -0.98], "O255": [0.67, 3.79, -2.87], "O241": [2.29, 4.3, -0.11], "O219": [-0.79, -4.05, 2.79], "Hf176": [-4.8, -1.33, 0.86], "O92": [-2.58, -4.47, -0.42], "O252": [0.15, -4.85, -2.35], "O232": [2.69, -4.54, -1.7], "O94": [-3.69, -0.7, 4.19], "Hf167": [-4.16, -3.75, -1.46], "O247": [-3.22, -4.45, 2.23], "Hf172": [3.53, -3.52, -3.21], "Hf160": [4.19, 4.96, -0.97]}}, "change of HSE06's formation energy in a cell of twice the area, eV": 0.18, "higher_forms_without_the_electronic_search": {"HSE06": [{"eV_higher": 0.04, "net_spin_moment_mu_B": 0, "new_bonds_angstrom": {"O71–In261": 2.19, "O120–Hf177": 2.55, "O120–In261": 2.2, "O127–In261": 2.08, "O135–In261": 2.03, "Hf166–O184": 2.33, "O184–O202": 1.44, "O202–In261": 2.26, "O248–In261": 2.12}, "broken_bonds_angstrom": {"Hf141–O184": 3.21, "Hf166–O221": 3.13}}], "r²SCAN": [{"eV_higher": 0.08, "net_spin_moment_mu_B": 0, "new_bonds_angstrom": {"O71–In261": 2.19, "O120–Hf177": 2.54, "O120–In261": 2.21, "O127–In261": 2.09, "O135–In261": 2.03, "Hf166–O184": 2.36, "O184–O202": 1.47, "O202–In261": 2.26, "O248–In261": 2.13}, "broken_bonds_angstrom": {"Hf141–O184": 3.17}}]}}, {"charge": "0", "formation_energy_eV": {"HSE06": 8.23, "HISS": 8.54, "r²SCAN": 7.91}, "in_HSE06": {"net_spin_moment_mu_B": 1, "atoms": [{"atom": "In261", "bonds_angstrom": {"O135": 2.043, "O127": 2.098, "O248": 2.168, "O202": 2.196, "O71": 2.215, "O120": 2.383, "O184": 2.411}, "iao_charge": 1.19}, {"atom": "O184", "bonds_angstrom": {"Hf145": 2.082, "Hf141": 2.29, "In261": 2.411}, "bond_angles_degrees": [94.9, 110.7, 154.3], "iao_charge": -0.52, "iao_charge_in_the_clean_stack": -0.79}], "new_bonds_angstrom": {"O71–In261": 2.21, "O120–Hf177": 2.58, "O120–In261": 2.38, "O127–In261": 2.1, "O135–In261": 2.04, "O184–In261": 2.41, "O202–In261": 2.2, "O248–In261": 2.17}, "largest_move_of_a_host_atom_angstrom": {"within 5 Å": 0.45, "beyond": 0.28}, "hirshfeld_spins": {"O184": 0.66, "O202": 0.2}, "hyperfine_couplings_MHz": [{"atom": "O184", "isotope": "O-17", "isotropic": -59.6, "principal_values": [-284.6, 51.9, 54.0]}, {"atom": "O202", "isotope": "O-17", "isotropic": -62.4, "principal_values": [-135.7, -26.0, -25.6]}, {"atom": "In261", "isotope": "In-115", "isotropic": -64.1, "principal_values": [-69.6, -62.2, -60.6]}, {"atom": "O67", "isotope": "O-17", "isotropic": -30.5, "principal_values": [-60.7, -15.6, -15.1]}], "localised_orbitals": [{"eV": 2.44, "spin": "down", "filling": 0.0, "share_on_the_near_atoms": 0.8, "largest_shares": {"O184": 0.57, "O202": 0.18}}], "included_correction_for_periodic_images_eV": -0.01, "near_atoms_angstrom": {"In261": [0.0, 0.0, 0.0], "O135": [-1.39, 1.05, 1.08], "O127": [1.32, -0.86, -1.38], "O248": [-1.22, 0.33, -1.76], "O202": [-0.59, -2.11, 0.12], "O71": [1.98, 0.24, 0.96], "O120": [0.7, 2.12, -0.84], "O184": [-0.36, -1.09, 2.12], "Hf168": [-0.31, 1.95, -2.65], "Hf163": [0.59, -3.0, -1.33], "Hf154": [2.53, 2.18, 0.21], "O200": [0.79, 2.88, 1.64], "Hf165": [3.27, -0.99, -0.36], "Hf141": [-2.3, 0.03, 2.59], "O223": [2.25, -2.74, 0.06], "O140": [3.18, 0.91, -1.33], "O88": [-1.01, -2.34, -2.49], "Hf145": [0.17, -2.33, 3.7]}}, "change of HSE06's formation energy in a cell of twice the area, eV": -0.04}, {"charge": "−1", "formation_energy_eV": {"HSE06": 8.63, "HISS": 9.36, "r²SCAN": 7.58}, "in_HSE06": {"net_spin_moment_mu_B": 0, "atoms": [{"atom": "In261", "bonds_angstrom": {"O135": 2.031, "O127": 2.091, "O248": 2.14, "O202": 2.168, "O71": 2.216, "O120": 2.325}, "iao_charge": 1.18}, {"atom": "Zn44", "bonds_angstrom": {"O110": 2.018, "O230": 2.029, "O186": 2.067, "O67": 2.102}, "bond_angles_degrees": [74.8, 79.6, 84.1, 86.6, 119.9, 160.8], "iao_charge": 1.53, "iao_charge_in_the_clean_stack": 1.52}, {"atom": "O134", "bonds_angstrom": {"Ga40": 1.821, "Ga35": 2.033, "In38": 2.176}, "bond_angles_degrees": [99.7, 106.6, 125.7], "iao_charge": -0.82, "iao_charge_in_the_clean_stack": -0.85}, {"atom": "O231", "bonds_angstrom": {"Ga10": 2.07, "In24": 2.119, "In32": 2.195, "Ga13": 2.281}, "bond_angles_degrees": [79.0, 90.8, 100.5, 101.4, 108.0, 167.9], "iao_charge": -0.87, "iao_charge_in_the_clean_stack": -0.94}, {"atom": "O67", "bonds_angstrom": {"Hf152": 2.029, "Zn44": 2.102, "Zn53": 2.124, "Hf155": 2.275}, "bond_angles_degrees": [86.4, 88.2, 99.7, 107.8, 125.2, 149.5], "iao_charge": -1.01, "iao_charge_in_the_clean_stack": -0.92}, {"atom": "Hf141", "bonds_angstrom": {"O135": 2.046, "O189": 2.055, "O126": 2.076, "O208": 2.105, "O184": 2.112, "O94": 2.116}, "iao_charge": 1.53, "iao_charge_in_the_clean_stack": 1.54}, {"atom": "Hf145", "bonds_angstrom": {"O184": 2.011, "O219": 2.024, "O225": 2.038, "O204": 2.073, "O258": 2.146, "O224": 2.279}, "iao_charge": 1.53, "iao_charge_in_the_clean_stack": 1.54}], "new_bonds_angstrom": {"Ga10–O231": 2.07, "Ga35–O186": 2.07, "Zn44–O67": 2.1, "O67–Hf155": 2.27, "O71–In261": 2.22, "O120–Hf177": 2.63, "O120–In261": 2.32, "O127–In261": 2.09, "O135–In261": 2.03, "Hf152–O184": 2.31, "O202–In261": 2.17, "O248–In261": 2.14}, "broken_bonds_angstrom": {"Zn44–O134": 2.46, "Zn44–O231": 2.42, "O67–Hf141": 2.99, "O67–Hf145": 4.1}, "largest_move_of_a_host_atom_angstrom": {"within 5 Å": 1.3, "beyond": 1.33}, "included_correction_for_periodic_images_eV": -0.02, "near_atoms_angstrom": {"In261": [-0.01, 0.02, -0.04], "O135": [-1.27, 1.0, 1.2], "O127": [1.33, -0.85, -1.39], "O202": [-0.46, -2.07, 0.28], "O248": [-1.24, 0.35, -1.76], "O71": [1.95, 0.2, 0.98], "O120": [0.69, 2.08, -0.85], "Hf163": [0.59, -2.97, -1.28], "Hf168": [-0.29, 1.96, -2.67], "Hf154": [2.5, 2.19, 0.24], "O200": [0.85, 2.93, 1.59], "Hf165": [3.3, -0.98, -0.36], "O88": [-1.0, -2.31, -2.46], "O184": [-0.57, -0.55, 3.45], "O140": [3.19, 0.92, -1.3], "Hf141": [-2.41, 0.15, 2.68], "O223": [2.33, -2.76, 0.0], "O126": [-2.81, -1.65, 1.73], "Hf145": [0.25, -2.37, 3.7], "O189": [-2.44, 2.14, 3.17], "O208": [-4.23, 0.56, 1.71], "O224": [1.9, -0.88, 4.21], "O219": [-0.8, -3.78, 2.7], "O258": [2.04, -3.18, 2.84], "Hf152": [0.58, 0.7, 5.02], "O94": [-3.6, -0.54, 4.29], "O67": [-1.4, 1.0, 5.36], "O204": [-1.39, -2.72, 4.92], "Zn53": [-2.05, -1.02, 5.5], "Hf155": [-1.86, 3.18, 4.9], "O225": [1.26, -3.19, 5.27], "O186": [-3.68, 2.2, 6.04], "Zn44": [-2.28, 1.28, 7.25], "O110": [-2.27, -0.73, 7.42], "O230": [-1.63, 3.19, 7.04], "Ga10": [1.83, 0.22, 7.91], "O231": [-0.03, 1.1, 8.12], "In32": [0.4, 3.17, 7.55], "Ga13": [-0.58, -1.11, 8.24], "Ga35": [-4.85, 3.03, 7.54], "In38": [4.86, 0.15, 8.17], "O134": [-4.36, 1.33, 8.55], "In24": [-0.42, 1.34, 10.19], "Ga40": [-4.03, 1.22, 10.34]}}, "change of HSE06's formation energy in a cell of twice the area, eV": -0.11, "higher_forms_without_the_electronic_search": {"r²SCAN": [{"eV_higher": 0.47, "net_spin_moment_mu_B": 0, "new_bonds_angstrom": {"O71–In261": 2.18, "O120–Hf177": 2.31, "O127–In261": 2.14, "O135–In261": 2.05, "Hf171–O255": 2.47, "O184–In261": 2.46, "O202–In261": 2.12, "O248–In261": 2.23}, "broken_bonds_angstrom": {"O67–Hf145": 3.35}}]}}], "to_add_to_HSE06's_formation_energies_eV": {"with Hf from amorphous HfO₂ that is in equilibrium with the element O": -10.39}, "agreement_of_the_functionals": {"formation_energies_of_one_sign": "3 of 3"}, "run_times": ["r²SCAN relaxation in our DFT code, 14 runs (260 atoms): 157 to 1,180 s each on 16 vCPUs (AMD EPYC, AMD EPYC 9755, Intel Xeon, Intel Xeon 6975P-C).", "search of the defect's forms with the learned potential PET-MAD, 2 runs (260 atoms): 156 to 197 s each on 16 vCPUs (AMD EPYC).", "r²SCAN single point with a search for lower states in our DFT code, 4 runs (260 atoms): 201 to 265 s each on 32 vCPUs (AMD EPYC).", "r²SCAN rough single points on the proposed forms in our DFT code, 3 runs (260 atoms): 167 to 321 s each on 16 vCPUs (Intel Xeon, Intel Xeon 6975P-C).", "relaxations with a learned potential, and not DFT, 6 runs (260 atoms): 6 to 18 s each on one shared H100.", "HSE06 relaxation in our DFT code, 5 runs (260 atoms): 405 to 1,712 s each on 32 vCPUs (AMD EPYC, Intel Xeon).", "HSE06 single point with a search for lower states in our DFT code, 5 runs (260 atoms): 1,134 to 1,961 s each on 32 vCPUs (AMD EPYC, Intel Xeon).", "HISS single point with a search for lower states in our DFT code, 4 runs (260 atoms): 1,577 to 1,857 s each on 32 vCPUs (AMD EPYC, Intel Xeon).", "TASK single point with a search for lower states in our DFT code, 4 runs (260 atoms): 193 to 219 s each on 32 vCPUs (AMD EPYC).", "HSE06 relaxation in our DFT code (520 atoms): 54 s on one H200.", "HSE06 relaxation in our DFT code, 3 runs (520 atoms): 68 to 147 s each on one H100."]}